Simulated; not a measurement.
{"material": "amorphous Si₀.₉Ta₀.₁O₁.₇₆N₀.₂ on InAs", "family": "amorphous insulators on silicon, germanium and other cubic channels", "design": {"channel": "InAs", "host": "Si", "guest": "Ta", "share": 0.1, "nitrogen": 0.1}, "what": "one cell of amorphous Si₀.₉Ta₀.₁O₁.₇₆N₀.₂", "formula": "Ta4N8O68Si35", "method": "Quenched from the melt with the learned potential PET-MAD, which also gave the vibrations, and relaxed with its cell in r²SCAN (our DFT code). The gap with vibrations is from one snapshot, so its difference from the gap at rest is noisy. A gap is at Γ. It passes over one filled level for every 20 anions, and up to as many empty ones that are spread over fewer than ten atoms. The optical permittivity is from r²SCAN in VASP.", "check_against_measurements": {"summary": "This method failed its check, against internal photoemission from one group on 12 channels and photoemission from seven groups on silicon. Between channels, a change in the insulator's conduction edge over the channel's valence edge was 0.68 eV off (root mean square), where 0.5 was allowed and predicting no change gives 0.70. A change of insulator was 0.69 eV off for electrons, against 0.64, and 0.87 for holes, against 0.92. Without silica, both were about twice as far off as predicting no change. Against internal photoemission, the conduction edges of insulators other than silica lay 0.5 eV too low on silicon, on average, and 0.5 eV too high on germanium. Barriers for holes were 0.7 eV too high on average, and Al₂O₃'s and HfO₂'s on silicon 0.9 to 2.3 eV too high. Nine of the alloy channels weren't compared, SiGe among them. The channel's gap, which the barrier for electrons subtracts, is unchecked, as are the density, the permittivity and the bonds.", "properties": {}}, "caveats": ["By our own rule, a cell is partly crystallised if its cations' strongest Bragg peak is over half a perfect crystal's. Glassy ones have 0.15 to 0.4 of it, and some lie between.", "The hybrid's gaps of these glasses can miss those of real films by about 2 eV either way. Silica's is 9.9 eV against a measured 8.9 (Afanas'ev and Stesmans, 2000)."], "quench_ps": 13.8, "partly_crystallised": false, "density_g_cm3": 2.651, "optical_permittivity_zz": 2.303, "gap_ev": {"r2scan": 4.796, "hse06": 5.731, "dielectric_dependent_pbe0": 8.152, "dielectric_dependent_pbe0_with_vibrations": 7.961}, "cations": {"Si": {"anions_around": 3.971, "median_bond_angstrom": 1.626}, "Ta": {"anions_around": 5.0, "median_bond_angstrom": 1.947}}, "largest_force_left_ev_angstrom": 0.047, "structure_from_learned_potential": {"lattice_angstrom": [[12.223, 0.0, 0.0], [0.0, 12.223, 0.0], [0.0, 0.0, 12.223]], "sites_fractional": [["Si", 0.6988, 0.5498, 0.6335], ["O", 0.7883, 0.2637, 0.7071], ["O", 0.7321, 0.1919, 0.0732], ["O", 0.1343, 0.3693, 0.7545], ["O", 0.3858, 0.7362, 0.64], ["O", 0.9138, 0.8827, 0.6], ["Si", 0.249, 0.405, 0.2383], ["Si", 0.5784, 0.6253, 0.9291], ["O", 0.093, 0.5682, 0.7076], ["Ta", 0.501, 0.187, 0.734], ["O", 0.1878, 0.9997, 0.7863], ["O", 0.9861, 0.2889, 0.1807], ["Si", 0.4325, 0.2777, 0.1249], ["Ta", 0.5322, 0.0835, 0.2825], ["O", 0.1884, 0.2867, 0.2481], ["O", 0.7409, 0.475, 0.7362], ["O", 0.5353, 0.3235, 0.0579], ["Ta", 0.0972, 0.5835, 0.0673], ["O", 0.9772, 0.966, 0.7855], ["O", 0.2222, 0.1828, 0.6818], ["Si", 0.4507, 0.7052, 0.3075], ["Si", 0.794, 0.6833, 0.7893], ["O", 0.4114, 0.434, 0.5421], ["O", 0.4627, 0.7201, 0.4389], ["Si", 0.774, 0.1066, 0.1668], ["Si", 0.0698, 0.038, 0.841], ["O", 0.356, 0.3771, 0.1634], ["N", 0.7551, 0.6164, 0.2222], ["O", 0.8293, 0.8119, 0.7898], ["O", 0.6631, 0.0402, 0.2011], ["O", 0.5867, 0.3396, 0.6803], ["O", 0.4811, 0.2186, 0.2348], ["O", 0.0925, 0.1081, 0.1574], ["O", 0.2871, 0.4389, 0.3624], ["Si", 0.3947, 0.9216, 0.2472], ["Si", 0.1851, 0.4758, 0.6932], ["O", 0.2907, 0.6132, 0.4972], ["O", 0.1992, 0.4387, 0.5655], ["O", 0.3219, 0.6809, 0.2803], ["Si", 0.2964, 0.4807, 0.4862], ["Si", 0.2283, 0.7536, 0.2193], ["O", 0.7427, 0.4832, 0.5269], ["Si", 0.0796, 0.2145, 0.2354], ["O", 0.801, 0.1276, 0.874], ["N", 0.4669, 0.2831, 0.8582], ["O", 0.4549, 0.2273, 0.5897], ["Si", 0.3612, 0.2013, 0.9078], ["Si", 0.509, 0.3475, 0.5606], ["O", 0.2039, 0.0356, 0.4325], ["O", 0.0563, 0.0203, 0.9708], ["Si", 0.7616, 0.1468, 0.4053], ["Si", 0.7687, 0.1379, 0.7465], ["Si", 0.2786, 0.0649, 0.7129], ["Si", 0.5608, 0.3606, 0.9355], ["O", 0.7578, 0.6637, 0.6599], ["Si", 0.7051, 0.353, 0.7562], ["N", 0.479, 0.6696, 0.8416], ["O", 0.2375, 0.2423, 0.8893], ["Si", 0.0744, 0.0538, 0.4195], ["Si", 0.9473, 0.3619, 0.0769], ["Si", 0.9392, 0.8541, 0.729], ["O", 0.1166, 0.7658, 0.2925], ["Si", 0.0334, 0.6423, 0.7997], ["O", 0.8989, 0.789, 0.2759], ["O", 0.6302, 0.1232, 0.3998], ["O", 0.1778, 0.4985, 0.1816], ["O", 0.331, 0.0112, 0.6024], ["O", 0.4527, 0.0083, 0.167], ["O", 0.3041, 0.5191, 0.7377], ["N", 0.3849, 0.1005, 0.8023], ["N", 0.578, 0.665, 0.0566], ["O", 0.6357, 0.4679, 0.1646], ["O", 0.5579, 0.4881, 0.9101], ["O", 0.8195, 0.0404, 0.4596], ["O", 0.4792, 0.8195, 0.2493], ["O", 0.6979, 0.6554, 0.872], ["Si", 0.758, 0.4733, 0.212], ["O", 0.1995, 0.7018, 0.1031], ["O", 0.0313, 0.9014, 0.1472], ["Ta", 0.4344, 0.6106, 0.7169], ["O", 0.0539, 0.1678, 0.8117], ["O", 0.534, 0.6125, 0.2724], ["O", 0.0189, 0.9501, 0.3571], ["O", 0.898, 0.2866, 0.9787], ["O", 0.2747, 0.8801, 0.2133], ["O", 0.0487, 0.1668, 0.3557], ["O", 0.7661, 0.4118, 0.3282], ["O", 0.2894, 0.8417, 0.4779], ["O", 0.0408, 0.4374, 0.0272], ["O", 0.6358, 0.1143, 0.7362], ["O", 0.0163, 0.0608, 0.539], ["O", 0.3739, 0.1908, 0.0398], ["O", 0.8826, 0.0486, 0.1144], ["Si", 0.0188, 0.8518, 0.2694], ["Si", 0.0133, 0.0217, 0.0956], ["O", 0.9045, 0.6133, 0.8157], ["N", 0.6862, 0.3149, 0.8895], ["O", 0.8089, 0.1637, 0.282], ["N", 0.4129, 0.9972, 0.3707], ["Si", 0.8961, 0.0093, 0.5634], ["O", 0.7795, 0.2611, 0.4728], ["Si", 0.6145, 0.6024, 0.1661], ["Si", 0.7803, 0.2312, 0.9566], ["Si", 0.3531, 0.73, 0.5118], ["Si", 0.3146, 0.974, 0.4719], ["N", 0.9714, 0.6378, 0.1291], ["O", 0.5905, 0.3557, 0.4586], ["O", 0.0355, 0.765, 0.7459], ["O", 0.8456, 0.4299, 0.1264], ["Si", 0.7221, 0.3792, 0.4469], ["O", 0.833, 0.0626, 0.6654], ["O", 0.0952, 0.6281, 0.9155], ["Si", 0.8713, 0.6819, 0.2035], ["Si", 0.1579, 0.2447, 0.7819], ["O", 0.5664, 0.561, 0.6389]]}, "structure_after_r2scan": {"lattice_angstrom": [[12.057, 0.045, 0.057], [0.045, 12.565, 0.033], [0.057, 0.033, 12.022]], "sites_fractional": [["Si", 0.6981, 0.5492, 0.6367], ["O", 0.794, 0.2665, 0.7066], ["O", 0.7401, 0.2029, 0.0786], ["O", 0.122, 0.3612, 0.7474], ["O", 0.374, 0.7279, 0.6496], ["O", 0.9066, 0.8866, 0.5991], ["Si", 0.2487, 0.4033, 0.2408], ["Si", 0.569, 0.6196, 0.9337], ["O", 0.0796, 0.5597, 0.7087], ["Ta", 0.4998, 0.1952, 0.7293], ["O", 0.1904, 0.0018, 0.782], ["O", 0.9908, 0.2842, 0.171], ["Si", 0.4298, 0.274, 0.1246], ["Ta", 0.5333, 0.0807, 0.281], ["O", 0.1873, 0.2887, 0.2553], ["O", 0.7457, 0.4739, 0.7373], ["O", 0.5358, 0.3187, 0.059], ["Ta", 0.1037, 0.5815, 0.0659], ["O", 0.9801, 0.9548, 0.7885], ["O", 0.2198, 0.1811, 0.6745], ["Si", 0.457, 0.7029, 0.315], ["Si", 0.7873, 0.6851, 0.7903], ["O", 0.4096, 0.4449, 0.5477], ["O", 0.463, 0.7176, 0.449], ["Si", 0.7804, 0.1155, 0.17], ["Si", 0.0691, 0.0351, 0.8361], ["O", 0.3557, 0.3734, 0.1633], ["N", 0.7601, 0.613, 0.2195], ["O", 0.8226, 0.8101, 0.7894], ["O", 0.6703, 0.0467, 0.201], ["O", 0.5895, 0.3446, 0.6768], ["O", 0.4728, 0.2098, 0.2344], ["O", 0.1036, 0.1087, 0.1569], ["O", 0.29, 0.4402, 0.3635], ["Si", 0.4065, 0.9131, 0.2444], ["Si", 0.1738, 0.4696, 0.6942], ["O", 0.2838, 0.6152, 0.497], ["O", 0.1925, 0.4414, 0.5629], ["O", 0.3273, 0.6822, 0.284], ["Si", 0.2928, 0.4862, 0.487], ["Si", 0.2355, 0.7523, 0.2163], ["O", 0.7396, 0.484, 0.5269], ["Si", 0.0826, 0.2131, 0.2342], ["O", 0.8, 0.1339, 0.878], ["N", 0.462, 0.2884, 0.8555], ["O", 0.4516, 0.2404, 0.5855], ["Si", 0.3564, 0.2056, 0.904], ["Si", 0.5074, 0.3569, 0.5588], ["O", 0.2052, 0.0282, 0.4272], ["O", 0.0605, 0.0251, 0.9688], ["Si", 0.7574, 0.1533, 0.4104], ["Si", 0.7709, 0.1444, 0.7479], ["Si", 0.2804, 0.0681, 0.7082], ["Si", 0.558, 0.361, 0.9353], ["O", 0.7591, 0.6601, 0.6583], ["Si", 0.709, 0.3549, 0.7541], ["N", 0.4615, 0.6569, 0.8503], ["O", 0.2295, 0.2413, 0.8846], ["Si", 0.0744, 0.0497, 0.4169], ["Si", 0.9545, 0.3637, 0.0701], ["Si", 0.9351, 0.8506, 0.7275], ["O", 0.1218, 0.7712, 0.29], ["Si", 0.0274, 0.6411, 0.7992], ["O", 0.9014, 0.7889, 0.271], ["O", 0.625, 0.1277, 0.4022], ["O", 0.1787, 0.4961, 0.1836], ["O", 0.3363, 0.0135, 0.5985], ["O", 0.4661, 0.9982, 0.1636], ["O", 0.2922, 0.5096, 0.7439], ["N", 0.3848, 0.1089, 0.7987], ["N", 0.5703, 0.6586, 0.0625], ["O", 0.6391, 0.4675, 0.1664], ["O", 0.5557, 0.4859, 0.9142], ["O", 0.8151, 0.0489, 0.4654], ["O", 0.4914, 0.8133, 0.2562], ["O", 0.6842, 0.6563, 0.8674], ["Si", 0.7646, 0.4737, 0.2102], ["O", 0.2081, 0.6951, 0.1018], ["O", 0.036, 0.9064, 0.1445], ["Ta", 0.4234, 0.6016, 0.7219], ["O", 0.0473, 0.1603, 0.8023], ["O", 0.5407, 0.6095, 0.2843], ["O", 0.016, 0.9489, 0.3562], ["O", 0.9025, 0.2947, 0.9688], ["O", 0.2872, 0.8726, 0.2044], ["O", 0.0481, 0.1614, 0.3541], ["O", 0.7754, 0.413, 0.3281], ["O", 0.2896, 0.8405, 0.4834], ["O", 0.0491, 0.4389, 0.0214], ["O", 0.6368, 0.124, 0.7318], ["O", 0.0179, 0.0568, 0.5398], ["O", 0.3691, 0.1927, 0.0378], ["O", 0.89, 0.0567, 0.1189], ["Si", 0.021, 0.8535, 0.2666], ["Si", 0.0208, 0.0261, 0.0964], ["O", 0.8975, 0.6178, 0.8262], ["N", 0.6855, 0.3169, 0.8887], ["O", 0.8104, 0.1713, 0.2873], ["N", 0.4166, 0.9889, 0.3678], ["Si", 0.8948, 0.0117, 0.5663], ["O", 0.7723, 0.2653, 0.4772], ["Si", 0.6154, 0.5981, 0.1707], ["Si", 0.7833, 0.2385, 0.9568], ["Si", 0.3479, 0.728, 0.5181], ["Si", 0.3168, 0.9686, 0.4702], ["N", 0.979, 0.6346, 0.1333], ["O", 0.5866, 0.365, 0.4516], ["O", 0.0287, 0.7578, 0.7373], ["O", 0.8527, 0.4312, 0.1225], ["Si", 0.7214, 0.3829, 0.4458], ["O", 0.8397, 0.0659, 0.6738], ["O", 0.0967, 0.6312, 0.913], ["Si", 0.8761, 0.6799, 0.2059], ["Si", 0.1499, 0.24, 0.7749], ["O", 0.5642, 0.5606, 0.6487]]}, "run_times": ["r²SCAN and HSE06 on the channel's crystal in our DFT code (8 atoms): 52 s on 16 vCPUs (AMD EPYC).", "melt, quench and vibrations of the glass with PET-MAD, 6 runs (115 atoms): 2,370 to 4,252 s each on 4 vCPUs (AMD EPYC).", "r²SCAN relaxation of the glass in our DFT code, 6 runs (115 atoms): 132 to 365 s each on 16 vCPUs (AMD EPYC, Intel Xeon).", "levels of the glass in our DFT code, once with HSE06 and twice with dielectric-dependent PBE0, 6 runs (115 atoms): 312 to 806 s each on 16 vCPUs (AMD EPYC, Intel Xeon).", "melt and quench of the insulator on the channel with PET-MAD, 10 runs (271 atoms): 1,083 to 1,576 s each on 16 vCPUs (AMD EPYC).", "r²SCAN relaxation of the stack in our DFT code, 10 runs (271 atoms): 432 to 842 s each on 16 vCPUs (AMD EPYC, Intel Xeon)."]}